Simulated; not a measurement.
{"formula": "BaFe2S4", "space_group": "I4/m", "property": "phonon spectrum", "method": {"name": "harmonic phonons by finite displacements in r²SCAN", "program": "Our DFT code for the forces and phonopy 4.13 for the interpolation, with our own scripts for the force constants and sums", "known_error": "In our tests of r²SCAN, 11 of 136 crystals with a measured structure had an imaginary mode, and in 7 crystals whose lowest mode was at 20i to 73i cm⁻¹, VASP's lay within 9 cm⁻¹ of it."}, "notes": ["The force constants are from frozen waves at 4 distinct wavevectors, on a superlattice that is at least 10 Å across.", "The LO–TO splitting is from Born charges and ε∞ found by perturbation theory in our DFT code with PBEsol+U, on the crystal as relaxed in PBEsol+U, with a U of 3.5 eV on Fe, so the longitudinal modes and the highest frequency are less sure than the rest.", "The zone's boundary is listed only where a wave doubles the cell.", "The dispersion's lines are in the reciprocal axes of the conventional cell, and run from Γ up to the wave that doubles the primitive cell. A point with * is interpolated, which is least sure for the lowest branches, and can make a real mode imaginary. At ζ = 0 the longitudinal modes have their shift for that direction.", "A negative frequency is an imaginary one.", "Wavevectors q are in the reciprocal axes of the conventional cell. After ≡ comes the shortest equivalent one.", "The remaining notes are on the crystal's structure and ground state.", "A real form can lie above another if it is made at high pressure or temperature. DFT can also misrank two forms, as r²SCAN puts rutile above anatase, and hcp Co above bcc.", "r²SCAN can choose the wrong magnetic order, or give one to a crystal that really has none."], "caution": "Some of these results are doubtful; see the notes after them.", "values": {"has_imaginary_modes": true, "most_imaginary_frequency_cm-1": -27, "most_imaginary_at": "Γ", "highest_frequency_cm-1": 404, "optical_frequencies_at_gamma_cm-1": [-27, 76, 76, 124, 130, 130, 179, 179, 184, 245, 274, 310, 310, 315, 366, 381, 381, 400], "frequencies_at_zone_boundary_cm-1": {"q = (1/2, 1/2, 0)": [-25, 49, 51, 51, 76, 98, 122, 122, 131, 171, 184, 185, 244, 281, 300, 310, 320, 360, 384, 400, 404], "q = (0, 0, 1) ≡ (1, 0, 0)": [-24, 52, 52, 73, 95, 95, 109, 123, 123, 172, 172, 193, 244, 289, 301, 301, 323, 354, 400, 400, 400], "q = (1/2, 0, 1/2)": [18, 31, 58, 81, 84, 96, 103, 154, 159, 163, 164, 191, 196, 312, 313, 318, 318, 370, 374, 387, 389]}, "dispersion_cm-1": {"(ζ, 0, 0)": {"ζ = 0": [-27, 0, 0, 0, 76, 100, 124, 130, 130, 179, 182, 184, 245, 274, 310, 310, 315, 366, 381, 396, 400], "ζ = 1/4*": [-24, 22, 24, 38, 78, 93, 123, 129, 129, 175, 181, 188, 244, 276, 308, 309, 317, 364, 384, 396, 401], "ζ = 1/2*": [-24, 42, 48, 64, 78, 88, 119, 126, 128, 173, 179, 190, 243, 280, 304, 307, 320, 359, 390, 397, 403], "ζ = 3/4*": [-24, 50, 57, 66, 89, 93, 113, 124, 125, 172, 175, 192, 244, 286, 302, 303, 322, 356, 396, 399, 402], "ζ = 1": [-24, 52, 52, 73, 95, 95, 109, 123, 123, 172, 172, 193, 244, 289, 301, 301, 323, 354, 400, 400, 400]}, "(ζ, ζ, 0)": {"ζ = 0": [-27, 0, 0, 0, 76, 100, 124, 130, 130, 179, 182, 184, 245, 274, 310, 310, 315, 366, 381, 396, 400], "ζ = 1/8*": [-25, 12, 14, 30, 74, 98, 124, 129, 130, 177, 180, 187, 245, 275, 308, 310, 316, 365, 381, 397, 400], "ζ = 1/4*": [-24, 24, 32, 56, 69, 96, 124, 127, 130, 173, 182, 188, 244, 277, 305, 310, 318, 363, 382, 399, 402], "ζ = 3/8*": [-25, 37, 46, 61, 71, 96, 123, 124, 131, 172, 183, 187, 244, 280, 302, 310, 319, 361, 383, 400, 403], "ζ = 1/2": [-25, 49, 51, 51, 76, 98, 122, 122, 131, 171, 184, 185, 244, 281, 300, 310, 320, 360, 384, 400, 404]}, "(0, 0, ζ)": {"ζ = 0": [0, 0, 0, 36, 76, 76, 124, 130, 130, 179, 179, 184, 245, 274, 310, 310, 340, 366, 381, 381, 400], "ζ = 1/4*": [24, 24, 28, 78, 78, 88, 114, 114, 138, 175, 188, 188, 210, 297, 312, 312, 333, 370, 382, 382, 389], "ζ = 1/2*": [24, 28, 28, 85, 85, 103, 103, 151, 158, 159, 172, 192, 192, 315, 315, 315, 319, 367, 381, 386, 386], "ζ = 3/4*": [-10, 39, 39, 88, 88, 103, 117, 117, 123, 181, 181, 185, 223, 297, 308, 308, 327, 353, 394, 395, 395], "ζ = 1": [-24, 52, 52, 73, 95, 95, 109, 123, 123, 172, 172, 193, 244, 289, 301, 301, 323, 354, 400, 400, 400]}}, "density_of_states": {"bin_width_cm-1": 25, "percent_of_modes": [3, 6, 7, 9, 10, 5, 4, 12, 1, 2, 0, 3, 14, 2, 5, 13, 1], "percent_imaginary": 2.2}, "mean_frequency_cm-1": null, "zero_point_energy_meV_per_atom": null, "vibrational_entropy_J_per_K_mol_atoms": null, "isochoric_heat_capacity_J_per_K_mol_atoms": null}, "structure": {"cell": {"a": 7.752, "c": 5.351}, "sites": [["Ba", "2a", 0, 0, 0], ["Fe", "4d", 0, 0.5, 0.25], ["S", "8h", 0.1945, 0.3801, 0]], "relaxed_in": "r²SCAN", "starting_structure": "a calculated one from the Materials Project"}, "ground_state": {"method": "r²SCAN", "program": "our DFT code", "energy_above_hull_meV_per_atom": 9, "magnetic_order": "antiferromagnetic"}, "notes_on_the_results": {"notes": ["There are imaginary modes at 3 of the 4 wavevectors that were calculated. The lowest calculated mode is 27i cm⁻¹ at Γ. It has 64% of its kinetic energy on Ba, 20% on S and 17% on Fe, and moves the atoms mostly along c. Ba moves furthest. So the crystal would distort at 0 K, unless zero-point motion prevents it. Heat can make such a structure stable, which harmonic phonons can't show.", "The optical frequencies at Γ are without the shift of the longitudinal modes, which takes none above the highest.", "The sums over the modes don't count as values, since they need every mode to be real. With every imaginary mode, which is 2.2% of all, taken as a real one of the same size, the sums over the zone give a mean frequency of 203 cm⁻¹, a zero-point energy of 37.8 meV per atom, and at 298 K an entropy of 33.8 and a heat capacity of 22.5 J/(K·mol of atoms). The lowest gap in the spectrum runs from 245 to 274 cm⁻¹.", "The forces are those of its calculated antiferromagnetic order at 0 K.", "The remaining notes are on the crystal's structure and ground state.", "The crystal lies 9 meV per atom above another structure of this formula, one from the Materials Project in space group I422.", "Without a U, the gap in r²SCAN of a compound with moments on an open d shell can be several times too narrow."]}, "run_times": {"this_property": ["Our DFT code, r²SCAN single point, 9 runs (7 atoms, 128 k-points, spin-polarised): 30 to 47 s each on 4 vCPUs (AMD EPYC), summing to 5.1 min.", "Our DFT code, r²SCAN single point, 23 runs (14 atoms, 64 k-points, spin-polarised): 16 to 27 s each on 16 vCPUs (AMD EPYC), summing to 7.9 min.", "Our DFT code, PBEsol+U single point, 2 runs (7 atoms, spin-polarised): 10 s (81 k-points) and 15 s (256 k-points) on 4 vCPUs (AMD EPYC).", "Our DFT code, PBEsol+U relaxation (7 atoms, 81 k-points, spin-polarised, 6 steps): 16 s on 4 vCPUs (AMD EPYC).", "Our DFT code, PBEsol+U single point with band energies, 3 runs (7 atoms, 256 k-points, spin-polarised): from 20 s (bands at 15 k-points) to 27 s (bands at 62 k-points) on 4 vCPUs (AMD EPYC), summing to 70 s.", "Our DFT code, PBEsol+U DFPT permittivity and Born charges with their ground state (7 atoms, 160 k-points, 640-point k-mesh for the field's response in a reduced basis, 1,536-point k-mesh for the sum of the electric susceptibility, spin-polarised): 3.3 min on 16 vCPUs (AMD EPYC).", "phonopy, phonon spectrum and thermal properties from given force constants (7 atoms): 2 s on 4 vCPUs (AMD EPYC).", "phonopy, phonon density of states from given force constants (7 atoms): 2 s on 4 vCPUs (AMD EPYC).", "phonopy, phonon dispersion from given force constants (7 atoms): 2 s on 4 vCPUs (AMD EPYC).", "Together these used 3.5 vCPU-hours."]}}